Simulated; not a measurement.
{"formula": "LiBaF3", "space_group": "Pm-3m", "property": "band gap", "method": {"name": "HSE06, without phonons or spin–orbit coupling, but for the values that name the coupling", "program": "dft"}, "structure": {"cell": {"a": 3.982}, "sites": [["Li", "1a", 0, 0, 0], ["Ba", "1b", 0.5, 0.5, 0.5], ["F", "3d", 0.5, 0, 0]], "relaxed_in": "r²SCAN", "starting_structure": "a calculated one from the Materials Project"}, "values": {"band_gap_eV": 8.75, "gap_type": "direct", "valence_top_at": "Γ", "conduction_bottom_at": "Γ", "least_direct_gap_eV": 8.75, "band_gap_with_spin_orbit_eV": 8.71}, "measured": ["The measured optical gap is 10.08 eV, at an unstated temperature, from the absorption edge, on a single crystal, taken here to be of the form with space group Pm-3m (Bensalah et al., Journal of Alloys and Compounds, 2002).", "A measured optical gap includes the effect of vibrations, which usually narrow it, by as much as 1 eV in the widest gaps. The exciton's binding lowers it too, and only some calculations include that. It can lie above a calculated one where the gap is indirect or forbidden, or where it is read from a Tauc plot, which depends on the kind of transition that is assumed.", "Measured: band gap 9.8 eV."], "ground_state": {"method": "r²SCAN", "program": "dft", "energy_above_hull_meV_per_atom": 0, "band_gap_eV": 7.4, "magnetic_order": "none"}, "notes_on_the_results": {"notes": ["The gap with spin–orbit coupling is HSE06's, less the 0.04 eV that the coupling takes from the gap in r²SCAN on this structure."], "on_the_method": {"known_error": "In our tests on 19 halides to which it gave over 6 eV, HSE06 was 2 eV narrower than the measured gap on average."}}, "run_times": {"this_property": ["HSE06 single point with band energies (5 atoms, 5×5×5 k-mesh, bands at 3 k-points): 17 s on 16 vCPUs (AMD EPYC).", "r²SCAN+SOC single point with band energies (5 atoms, 128 k-points, with a search for the band edges over many further k-points): 7 s on 4 vCPUs (AMD EPYC).", "Together these used 5.0 vCPU-minutes.", "Of these, the runs added for a study of the band edges with spin–orbit coupling (methods run: r²SCAN+SOC) used 28 vCPU-seconds.", "A calculation may also rest on runs that weren't added for it."]}}